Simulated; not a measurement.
{"formula": "MgZn2Se3", "space_group": "Cc", "property": "Seebeck coefficient against doping and temperature", "of": {"carriers": "holes"}, "method": {"name": "Boltzmann equation at a constant relaxation time, on r²SCAN's bands with spin–orbit coupling", "program": "The DFT code and BoltzTraP2 26.3.1"}, "notes": ["BoltzTraP2 interpolated the bands from 177 k-points that symmetry leaves distinct, and misses further points near the edges by about 1 meV.", "Each mass is that of one parabolic band with as many holes and the same conductivity or Seebeck coefficient.", "The values without an axis are for grains of all orientations side by side. In so low a symmetry the axes are the conductivity's principal ones, which are found anew at each doping and temperature.", "While one sign of carrier conducts, the coefficient depends on how the relaxation time changes with energy, and not on its length. The second set of values has scattering in proportion to the density of states, which in doped crystals missed measurements by more, nearly always falling short, and sometimes had the wrong sign.", "Doping only moves the Fermi level in the static crystal's bands, which is crude at 10²¹ per cm³. Phonon drag and polarons are left out, and whether the crystal can be so doped or so heated isn't calculated.", "The remaining notes are on the crystal's structure and ground state.", "The gap in r²SCAN is typically 20 to 30% too narrow, by our tests."], "caution": "Some of these results are doubtful; see the notes after them.", "values": {"net_doping_per_cm3": [1e+18, 1e+19, 1e+20, 1e+21], "seebeck_coefficient_microvolt_per_K": {"300 K": [531, 335, 156, 54], "600 K": [635, 438, 248, 102], "900 K": [699, 501, 307, 138]}, "seebeck_coefficient_with_scattering_by_density_of_states_microvolt_per_K": {"300 K": [464, 270, 105, 21], "600 K": [564, 367, 180, 49], "900 K": [624, 426, 234, 77]}, "seebeck_coefficient_by_axis_microvolt_per_K": {"best conducting": {"300 K": [525, 329, 154, 51], "600 K": [631, 434, 244, 100], "900 K": [696, 498, 305, 144]}, "second": {"300 K": [534, 337, 157, 56], "600 K": [638, 441, 250, 103], "900 K": [702, 504, 310, 135]}, "third": {"300 K": [534, 338, 157, 55], "600 K": [637, 440, 249, 101], "900 K": [699, 501, 307, 136]}}, "conductivity_over_relaxation_time_1e18_per_ohm_m_s": {"300 K": [0.032, 0.32, 3.1, 26], "600 K": [0.029, 0.29, 2.8, 25], "900 K": [0.027, 0.27, 2.6, 24]}, "conductivity_over_relaxation_time_by_axis_1e18_per_ohm_m_s": {"best conducting": {"300 K": [0.036, 0.35, 3.3, 27], "600 K": [0.031, 0.31, 3.0, 26], "900 K": [0.028, 0.28, 2.7, 25]}, "second": {"300 K": [0.031, 0.3, 3.0, 25], "600 K": [0.028, 0.28, 2.8, 25], "900 K": [0.026, 0.26, 2.6, 23]}, "third": {"300 K": [0.031, 0.3, 3.0, 25], "600 K": [0.028, 0.28, 2.8, 25], "900 K": [0.026, 0.26, 2.6, 23]}}, "fermi_level_below_the_valence_band_top_eV": {"300 K": [-0.09, -0.03, 0.05, 0.23], "600 K": [-0.24, -0.12, 0.01, 0.21], "900 K": [-0.43, -0.25, -0.06, 0.18]}, "conductivity_mass_in_electron_masses": {"300 K": [0.87, 0.88, 0.91, 1.1], "600 K": [0.97, 0.97, 0.99, 1.1], "900 K": [1.1, 1.1, 1.1, 1.2]}, "seebeck_mass_in_electron_masses": {"300 K": [1.3, 1.3, 1.4, 1.8], "600 K": [1.5, 1.5, 1.5, 1.8], "900 K": [1.6, 1.6, 1.7, 1.8]}, "highest_power_factor_over_relaxation_time_1e10_W_per_m_K2_s": {"300 K": 7.8, "600 K": 26, "900 K": 46}, "doping_at_that_power_factor_per_cm3": {"300 K": 2e+20, "600 K": 9e+20, "900 K": 1e+21}, "seebeck_coefficient_at_that_power_factor_microvolt_per_K": {"300 K": 114, "600 K": 107, "900 K": 138}, "gap_of_these_bands_eV": 2.2}, "structure": {"cell": {"a": 7.051, "b": 12.238, "c": 7.042, "beta": 109.34}, "sites": [["Mg", "4a", 0, 0.0856, 0], ["Zn", "4a", 0.0007, 0.2527, 0.5005], ["Zn", "4a", 0.0019, 0.4172, 0.0005], ["Se", "4a", 0.37, 0.411, 0.1162], ["Se", "4a", 0.3714, 0.2432, 0.629], ["Se", "4a", 0.3861, 0.0824, 0.1296]], "relaxed_in": "r²SCAN", "starting_structure": "a calculated one from the Alexandria database"}, "ground_state": {"method": "r²SCAN", "program": "dft", "energy_above_hull_meV_per_atom": 13, "magnetic_order": "none"}, "notes_on_the_results": {"notes": ["The bands have a gap of 2.20 eV, against a gap of 2.31 eV without spin–orbit coupling.", "Within 0.3 eV of their top, the valence bands have maxima at Γ (one valley, shared by 2 bands).", "The highest power factor is sought among the dopings of 10¹⁷ to 10²¹ per cm³ that give the coefficient the carriers' own sign, and leave the Fermi level within 0.5 eV of the gap. At 900 K it is still rising at one of those limits."], "on_the_method": {"known_error": "In our only tests with gaps over 1 eV in r²SCAN, on three oxides and TiCoSb, whose gaps reach 2.2 eV, it fell short of all 14 measured coefficients, typically by a third."}}, "run_times": {"this_property": ["r²SCAN+SOC single point with band energies, 4 runs (12 atoms, 36 k-points): from 21 s (bands at 5 k-points) to 1.8 min (bands at 111 k-points) on 16 vCPUs (AMD EPYC), summing to 3.8 min.", "BoltzTraP2, band interpolation and Boltzmann transport (12 atoms, 14 bands, 177 irreducible k-points): 17 s on 4 vCPUs (AMD EPYC).", "BoltzTraP2, band interpolation and search for valleys (12 atoms, 14 bands, 177 irreducible k-points): 12 s on 4 vCPUs (AMD EPYC).", "Together these used 63 vCPU-minutes."]}}